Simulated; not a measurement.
{"formula": "Yb2MnS4", "space_group": "Fd-3m", "property": "plasma frequency and Fermi velocity", "method": {"name": "r²SCAN", "program": "The DFT code and BoltzTraP2 26.3.1", "known_error": "In our tests on 28 metals, its plasma frequencies missed the measured ones by 13% in the median and were mostly too high, most of all in the magnets Fe and FeSn, at 1.7 and 2.6 times the measured."}, "notes": ["BoltzTraP2 interpolated the bands from 280 irreducible k-points. The sums over the Fermi surface are at 300 K, without spin–orbit coupling, averaged over magnetic domains. The plasma frequency is Drude's, unscreened. All electrons are taken to have one mean free path λ, which isn't calculated. Correlations that make electrons heavier are left out.", "These are the figures of the magnetic order that is given, and can change much with that order.", "The remaining notes are on the crystal's structure and ground state.", "r²SCAN binds trivalent Yb too weakly, by about 0.6 eV for each Yb atom beyond its usual error, and divalent YbCl₂ by 0.4, in our tests against measurement. It also puts Yb's filled 4f levels too high, which narrows the gap of a compound of divalent Yb or closes it.", "r²SCAN can give a metal moments that are too large, or that the real one lacks, and can choose the wrong order."], "caution": "The crystal's structure or ground state is in some doubt; see the notes after the results.", "values": {"plasma_frequency_eV": 0.94, "resistivity_times_mean_free_path_1e-16_ohm_m2": 79.2}, "structure": {"origin_choice": 2, "cell": {"a": 10.935}, "sites": [["Yb", "16c", 0, 0, 0], ["Mn", "8b", 0.375, 0.375, 0.375], ["S", "32e", 0.2469, 0.2469, 0.2469]], "relaxed_in": "r²SCAN", "starting_structure": "a calculated one from the Materials Project"}, "ground_state": {"method": "r²SCAN", "program": "dft", "energy_above_hull_meV_per_atom": 54, "magnetic_order": "ferrimagnetic"}, "notes_on_the_results": {"notes": ["The mean plasma frequency is 0.89 eV for the majority spin and 0.29 eV for the minority spin, which add in squares. In these sums the two spins have 0.24 and 0.57 states per eV and atom, with root-mean-square velocities of 1.71 and 0.37 × 10⁵ m/s. With one relaxation time, the current's spin polarisation is 80%, in favour of the majority spin.", "The remaining notes are on the crystal's structure and ground state.", "In its magnetic order, a distortion strains the crystal by up to 0.3%, which is averaged out in the structure that is given.", "With an open 4f shell on Yb, the crystal may really have a gap: in our tests r²SCAN left none in NaYbS₂, to which HSE06 gave 2.2 eV."]}, "run_times": {"this_property": ["r²SCAN single point with band energies, 5 runs (14 atoms, 300 k-points, spin-polarised): from 5.8 min (bands at 46 k-points) to 10 min (bands at 320 k-points) on 16 vCPUs (AMD EPYC), summing to 40 min.", "BoltzTraP2, band interpolation and Boltzmann transport, 3 runs (14 atoms, 13 bands): from 4 s (46 irreducible k-points) to 5 s (280 irreducible k-points) on 4 vCPUs (AMD EPYC), summing to 13 s.", "Together these used 11 vCPU-hours."]}}